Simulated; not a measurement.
{"formula": "ScOs2", "space_group": "P6_3/mmc", "property": "optical response and colour of a metal", "method": {"name": "r²SCAN", "program": "dft", "known_error": "In our tests on 21 metals, its reflectance near 633 nm missed the measured one by 4 percentage points in the median, but by 19 to 28 in copper, TiN and AuAl₂, and in an earlier test by 38 in VN."}, "notes": ["The spectrum is that of independent particles, without local fields or spin–orbit coupling. The free electrons' damping isn't calculated, but taken as 0.1 eV. The transitions between bands are smeared by 0.1 eV, and their lifetimes, which would smooth peaks and dips, are left out.", "A reflectance is a flat surface's at normal incidence, and the colour is that of its mirror reflection in daylight. They and ε are means over polarisations. The film is free-standing and has that mean ε, and the sunlight is AM1.5G. The sphere is far smaller than the wavelength, and a value for a range is a mean over photon energy.", "The lowest plasmon is taken as the first energy at which ε₁ rises through zero with an ε₂ under 2, or under 5 if that zero is sharp. The strongest peak of energy loss can lie far higher. Over 8 eV ε₁ often grazes zero, so the plasmon can be many eV wide, and another zero could have counted. Its energy hasn't been tested against measurement."], "caution": "The crystal's structure or ground state is in some doubt; see the notes after the results.", "values": {"unscreened_plasma_energy_of_free_electrons_eV": 4.1, "least_unscreened_plasma_energy_over_polarisations_eV": 3.21, "polarisation_of_plasmon_and_onset": "along c", "lowest_plasmon_eV": 16.34, "interband_onset_eV": null, "reflectance_percent": {"450 nm": 57, "550 nm": 61, "633 nm": 64, "650 nm": 63}, "permittivity_at_633_nm": {"ε1": -2.5, "ε2": 35}, "interband_ε2": {"0.5 eV": 95, "0.75 eV": 66, "1 eV": 45, "1.25 eV": 40, "1.5 eV": 37, "2 eV": 34, "3 eV": 19, "5 eV": 11}, "plasmonic_quality_−ε1/ε2_at_633_nm": 0.07, "colour_CIELAB": {"L*": 83, "a*": -1, "b*": 4, "C*": 4}, "sunlight_absorbed_by_an_opaque_piece_percent": 36, "daylight_through_a_10_nm_film_percent": 14, "width_of_hyperbolic_range_eV": 0.0, "absorption_of_a_small_sphere_in_water_um2_per_um3": {"400 to 700 nm": 11, "700 to 1350 nm": 3.6}, "mean_interband_ε2_from_800_to_2500_nm": 53}, "structure": {"cell": {"a": 5.185, "c": 8.512}, "sites": [["Sc", "4f", "1/3", "2/3", 0.0671], ["Os", "2a", 0, 0, 0], ["Os", "6h", 0.8265, 0.653, 0.25]], "relaxed_in": "r²SCAN", "starting_structure": "a calculated one from the Materials Project"}, "ground_state": {"method": "r²SCAN", "program": "dft", "energy_above_hull_meV_per_atom": 0, "magnetic_order": "none"}, "notes_on_the_results": {"notes": ["The free electrons' plasma energy is 4.10 eV (3.2 across c and 5.4 along c). The plasmon is given for light polarised along c, where the crystal conducts best. That polarisation's ε₁ first rises through zero at 4.11 eV, but with an ε₂ of 12 that is too damped to count as a plasmon. The lowest zero that is sharp, or has little loss, is the plasmon at 16.34 eV.", "For light polarised along c, the ε₂ of the transitions between bands is already over 1 at 0.3 eV, the lowest energy that is looked at, so no onset is given. A clear window, in which it stays under 1 just above the plasmon, is looked for only where the plasmon lies under 5 eV.", "The absorption of a small sphere of it in water has no strong, clear peak between 0.5 and 5 eV, but rises to 47 μm² per μm³ by 5 eV. The sphere's plasmon needs ε₁ near −3.5 and a small ε₂.", "From 1.11 eV to 1.95 eV, ε₁ is negative for one polarisation and positive for another, and that is the widest of several such stretches. But to count as hyperbolic it has to be larger in size than ε₂ in both, and no such range is 0.05 eV wide. Within that stretch it comes nearest at 1.23 eV, where ε is 5.9 + 41i across c and −5.8 + 40i along c.", "The remaining notes are on the crystal's structure and ground state.", "Learned potentials relaxed some other structures of this formula and put them higher, and DFT didn't calculate them, so one may still be lower."]}, "run_times": {"this_property": ["r²SCAN single point with independent-particle optics (12 atoms, 405 k-points, 120 empty bands): 29 min on 4 vCPUs (AMD EPYC)."]}}